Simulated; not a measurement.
{"formula": "RbK3Sb2O5", "space_group": "Cm", "property": "orbital make-up of the electronic states", "method": {"name": "r²SCAN, with Löwdin's projections of the states", "program": "our DFT code", "known_error": "In our tests on 61 crystals, our DFT code and VASP agreed within 0.05 eV on a centre and 1 point on a share nine times in ten, but another choice of orbitals often changes a share by 10 to 60% of itself, and typically moves a centre by 0.1 eV, or by 0.3 for an early metal's d and 0.7 for a metal's p."}, "notes": ["Our DFT code projects the states on free atoms' orbitals, made orthogonal by Löwdin's method, and our own script averages over energy, so counts and shares are approximate.", "A shell's centre is the mean energy of the middle 80% of its filled states, over all its element's atoms, and its marks are the means around their 10% and 90% points. Its count includes its share of the bonds, so a formally empty shell has one too.", "What a shell has below the lowest energy that is counted, as in the 2s bands of N, O and F, is left out, so its count can be short.", "Energies are from the valence-band top, and states are counted down to −12 eV, or −17 for Rb 4p, K 3p and Sb 5s. A shell may have gaps between its marks, so its centre is a mean and needn't be a level. Weight in a distant band can pull a mark far out, and the centre too.", "The shares of the highest filled and the lowest empty state are means over any states that are degenerate with them. Those within 0.3 eV can differ, since a flatter band nearby can outweigh that state.", "The rest of the states lies in shells that aren't named, such as most elements' outer s, or in no orbital, as between the atoms. At the lowest empty state it is so large that the named shells are a poor description. Most metals' empty p shells aren't projected on, so their neighbours' counts and shares take in part of that weight.", "These states are calculated without spin–orbit coupling, which would split Rb 4p and Sb 5p.", "The remaining notes are on the crystal's structure and ground state.", "The gap in r²SCAN is typically 20 to 30% too narrow, by our tests."], "structure": {"cell": {"a": 9.71, "b": 6.525, "c": 7.675, "beta": 98.29}, "sites": [["Rb", "2a", 0, 0, 0], ["K", "2a", 0.0019, 0, 0.507], ["K", "2a", 0.332, 0, 0.3662], ["K", "2a", 0.6592, 0, 0.6406], ["Sb", "2a", 0.3566, 0, 0.8385], ["Sb", "2a", 0.6646, 0, 0.1924], ["O", "2a", 0.5575, 0, 0.9494], ["O", "4b", 0.0794, 0.2756, 0.2961], ["O", "4b", 0.3739, 0.2245, 0.6832]], "relaxed_in": "r²SCAN", "starting_structure": "a calculated one from the Open Quantum Materials Database"}, "values": {"filled_shells": {"Rb 4p": {"electrons_per_atom": 6.0, "centre_eV": -10.09, "lower_mark_eV": -10.3, "upper_mark_eV": -10.0}, "K 3p": {"electrons_per_atom": 6.0, "centre_eV": -12.49, "lower_mark_eV": -12.7, "upper_mark_eV": -12.3}, "Sb 5s": {"electrons_per_atom": 1.3, "centre_eV": -6.23, "lower_mark_eV": -8.1, "upper_mark_eV": -0.5}, "Sb 5p": {"electrons_per_atom": 1.8, "centre_eV": -2.81, "lower_mark_eV": -4.7, "upper_mark_eV": -0.5}, "O 2p": {"electrons_per_atom": 5.1, "centre_eV": -1.81, "lower_mark_eV": -4.5, "upper_mark_eV": -0.6}}, "shares_within_0.3_eV_of_the_valence_band_top_percent": {"O 2p": 65, "Sb 5p": 16, "Sb 5s": 12, "the rest": 8}, "shares_within_0.3_eV_of_the_conduction_band_bottom_percent": {"Sb 5p": 45, "O 2p": 17, "Sb 5s": 1, "the rest": 37}, "shares_of_the_highest_filled_state_percent": {"O 2p": 66, "Sb 5p": 16, "Sb 5s": 12, "the rest": 6}, "shares_of_the_lowest_empty_state_percent": {"Sb 5p": 43, "O 2p": 16, "the rest": 41}}, "ground_state": {"method": "r²SCAN", "program": "our DFT code", "energy_above_hull_meV_per_atom": 16, "magnetic_order": "none"}, "notes_on_the_results": {"notes": ["The highest energy at which Rb 4p holds most of the states is −9.95 eV, and the next band begins 1.75 eV above that. The highest energy at which K 3p holds most of the states is −12.25 eV, and the next band begins 1.95 eV above that."]}, "run_times": {"this_property": ["Our DFT code, r²SCAN single point with density of states (11 atoms, 100 k-points, 968-point k-mesh for the density of states): 88 s on 16 vCPUs (Intel Xeon)."]}}